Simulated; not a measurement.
{"formula": "CeCrB4", "space_group": "Pbam", "property": "magnetic ground state among collinear orders", "method": {"name": "r²SCAN", "program": "dft", "known_error": "On metals of V to Ni other than oxides and halides in our tests, it told rightly whether a magnet has a net moment or is an antiferromagnet in 82 of 96, made strong magnets' net moments 14% too large on average, and gave moments to 13 of 22 that have no magnetic order."}, "notes": ["The moments are spins alone, and a site's is that within a sphere whose radius is about 0.4 of its atom's shortest bond.", "A label such as B1 counts that element's sites, in the structure's order.", "r²SCAN leaves the 4f electron of trivalent Ce at the Fermi level, which can make an insulator a metal. A partly filled 4f shell has several states in r²SCAN, and a calculation can end in one that is up to 0.1 eV per atom above the lowest.", "r²SCAN can give a metal moments that are too large, or that the real one lacks, and can choose the wrong order."], "caution": "Some of these results are doubtful; see the notes after them.", "structure": {"cell": {"a": 5.99, "b": 11.583, "c": 3.55}, "sites": [["Ce", "4g", 0.1227, 0.1514, 0], ["Cr", "4g", 0.1265, 0.4157, 0], ["B", "4h", 0.0272, 0.6896, 0.5], ["B", "4h", 0.1124, 0.5457, 0.5], ["B", "4h", 0.1395, 0.9675, 0.5], ["B", "4h", 0.2199, 0.816, 0.5]], "relaxed_in": "r²SCAN", "starting_structure": "a calculated one from the Materials Project"}, "values": {"magnetic_order": "antiferromagnetic", "kind_of_order_is_decided_in_this_method": true, "net_moment_μB_per_formula_unit": 0.0, "site_moments_μB": {"Cr": [1.61, -1.61], "B1": [0.03, -0.03], "B3": [0.03, -0.03], "B4": [0.03, -0.03]}, "list_of_orders": [{"order": "the ground state's order (spins opposed in all of the Cr–Cr pairs at 2.53 Å and all at 4.83 Å)", "energy_meV_per_magnetic_atom": -10.8}, {"order": "spins opposed in none of the Cr–Cr pairs at 2.53 Å and all at 4.83 Å", "energy_meV_per_magnetic_atom": -10.4}, {"order": "spins opposed in half of the Cr–Cr pairs at 2.53 Å and half at 4.83 Å", "energy_meV_per_magnetic_atom": -4.0}, {"order": "spins opposed in none of the Cr–Cr pairs at 2.53 Å and half at 4.83 Å", "energy_meV_per_magnetic_atom": -3.6}, {"order": "parallel spins", "energy_meV_per_magnetic_atom": 0}]}, "ground_state": {"method": "r²SCAN", "program": "dft", "energy_above_hull_meV_per_atom": 0}, "notes_on_the_results": {"notes": ["By their coarse meshes of k-points, the list's energies can be several meV off.", "Spins are opposed in all of the Cr–Cr pairs at 2.47 Å and in none at 3.55 Å. The spins form alternating (010) layers, 1.9 to 3.8 Å apart.", "This is the lowest state found from 19 collinear starts. The list's distances and energies, per Cr, are from rougher runs with fewer k-points, on the structure relaxed from parallel spins. With the two compared states relaxed and with the full k-points, this state lies 20 meV per Cr below parallel spins. The list leaves out further states, from +14.6 up."]}}